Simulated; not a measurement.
{"formula": "RbMgSbSe3", "space_group": "P2_1/m", "property": "Bader charges", "method": {"name": "r²SCAN+rVV10, with Bader's analysis of the density", "program": "our DFT code", "known_error": "In our tests on over 100 crystals, our DFT code's and VASP's mean charges of an element differed by 0.01 e in the median, and by about 0.3 e at most, in perchlorates, where our DFT code's match a calculation with all the electrons."}, "notes": ["Sites are numbered by element in the order of the structure's list, and are given only where an element's atoms differ by 0.05 e or more.", "A Bader charge is not an oxidation state: in a salt it's usually smaller, and in an alloy it also counts how the atoms share the space.", "Our own script averages the atoms' charges, and gives any maximum of the density on a bond between two like atoms of a non-metal or metalloid to those atoms.", "The values leave out spin–orbit coupling.", "The remaining notes are on the crystal's structure and ground state.", "The gap in r²SCAN+rVV10 is typically 20 to 30% too narrow, by our tests."], "structure": {"cell": {"a": 9.385, "b": 4.215, "c": 10.004, "beta": 106.12}, "sites": [["Rb", "2e", 0.1942, 0.25, 0.2329], ["Mg", "2e", 0.0944, 0.25, 0.6092], ["Sb", "2e", 0.662, 0.25, 0.1254], ["Se", "2e", 0.1315, 0.25, 0.8744], ["Se", "2e", 0.5545, 0.25, 0.8558], ["Se", "2e", 0.8098, 0.25, 0.4836]], "relaxed_in": "r²SCAN+rVV10", "starting_structure": "a calculated one from the Alexandria database"}, "values": {"mean_charges_e": {"Rb": 0.82, "Mg": 1.64, "Sb": 1.03, "Se": -1.16}, "charges_of_unlike_sites_e": {"Se1": -1.09, "Se2": -0.82, "Se3": -1.58}, "mean_basin_volumes_Å3": {"Rb": 28.6, "Mg": 6.5, "Sb": 23.6, "Se": 40.3}}, "ground_state": {"method": "r²SCAN+rVV10", "program": "our DFT code", "energy_above_hull_meV_per_atom": 44, "magnetic_order": "none"}, "notes_on_the_results": {"notes": ["The basins leave out 5% of the cell, where the density is under 0.001 electrons per bohr³."]}, "run_times": {"this_property": ["Our DFT code, r²SCAN+rVV10 single point with Bader charges (12 atoms, 100 k-points): 20 s on 16 vCPUs (AMD EPYC)."]}}